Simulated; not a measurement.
{"film": "amorphous Ga–Zn oxide (Ga:Zn = 1:1)", "defect": "an oxygen vacancy", "method": "Plane-wave PAW DFT in VASP 6.6.1, with the potentials In_d, Ga_d_GW, Zn, O and H, at 450 eV, in a periodic amorphous cell of about 72 metal atoms, made self-consistent at the one k-point (¼, ¼, ¼). Each run begins with a rough one in PBEsol, which in a charged cell gives a BRMIX warning, as it starts from neutral atoms. Every run is a single point at a structure that r²SCAN relaxed in our DFT code, in a cell that a learned potential had quenched. A defect's structure is a minimum from a search about one site. It needn't be the lowest there, nor its charge the stable one. The cell has one defect for about 100 O, and a uniform background cancels any charge. Its O are matched to the perfect film's by the least movement, which also names any vacant site, and a distance from the defect is from the nearest of that site and its H. r²SCAN and LAK are meta-GGAs, and HSE06 is a screened hybrid. A quadrupole coupling, as NMR sees it, is C_Q = eQV_zz/h, where V_zz is the largest principal value in size of the electric field gradient at the nucleus, with the atoms at rest and no spin. η is that tensor's asymmetry, from 0 to 1, and near 1 the sign of C_Q means little. Q is 2.85783 for ²H, −25.58 for ¹⁷O, 772 for ¹¹⁵In, 107 for ⁷¹Ga and 122 for ⁶⁷Zn, in mb (Pyykkö, Mol. Phys. 116, 1328, 2018), the last good to 8%. The cores are frozen, so their polarisation is left out. The atoms described are any H, any hydroxyl's O, the nearest metal to any H on metal and, where electrons are trapped, the nearby metal or pair of metals whose spheres gain most s electrons in r²SCAN. Beside an H, those must also match the metals that hold the electrons in our DFT code. If that leaves no O or no metal, the most changed one is added, which is that within 4 Å whose 1s level the defect moves most, up or down. In, Ga and Zn count as bonded to O within 2.65, 2.35 and 2.5 Å, and to H within 2.45, 2.2 and 2.25, and H to O within 1.3.", "film's_making": "The film is modelled by 8 cubic, periodic and stoichiometric cells of 162 atoms, with no surface and no hydrogen of their own. A learned potential cooled each from a melt, at 10 K/ps from 1,900 to 700 K, at no pressure. r²SCAN relaxed the cells to zero pressure, though a cube keeps a shear stress of about 1 GPa, and aged them: it put a vacancy (neutral, and +2) or a proton at each O, or a hydride beside each metal atom, relaxed, undid that and relaxed again, and kept any form that was over 0.04 eV lower with no O–O or metal–metal bond. A wider search can still find lower ones. A sputtered or ALD film isn't made so, and its structure may differ.", "known_errors": "Against PySCF's r²SCAN with all electrons in 11 small molecules, the gradients at In, Ga and Zn were on average 10 to 12% too small with the usual potentials, and 2 to 4% with semicore ones, which free the next s and p shells. With either they were about 4% too small at O, and 3% too large at H. In four cells of amorphous InGaZnO₄, semicore potentials raised In's by 10%, Ga's by 9% and Zn's by 4%. No value here is corrected for that. In five defects' cells with the usual potentials, a cutoff of 600 eV or four k-points moved an element's in r²SCAN by under 1% on average. No larger cell was tried, and no second code has repeated a film.", "lab_check": "Against seven measured couplings of Zn, Ga and O in crystalline oxides and hydroxides, r²SCAN's median miss was 20%, which misses our bar of 15%, LAK's 20% and HSE06's 18%. r²SCAN's were 20 to 26% too small at three Ga, 43% at the one Zn, and up to 17% too large at three O. With semicore potentials, which we tried afterwards, its median miss was 18%. We found none at In or H, or in a film.", "series": "Quadrupole couplings: oxygen vacancies in amorphous Ga–Zn oxide (Ga:Zn = 1:1)", "cell": {"name": "cell 4, site 106", "atoms_with_no_defect": "Ga36 Zn36 O90", "side_Å": 12.64, "film's_density_g/cm³": 5.17}, "charge": "+2", "metals_about_the_vacant_site_in_the_perfect_film": "GaZn3", "atoms_within_4_Å_of_the_defect_or_described_below,_by_their_numbers_in_this_cell,_xyz_in_Å": "the vacant site: 0.00 0.00 0.00; O 120: -0.80 -1.74 0.23; Ga 0: -2.02 -0.49 0.82; O 97: -1.69 1.20 1.60; O 73: 2.38 -0.76 -0.88; Zn 69: 0.98 -0.75 -2.40; Zn 39: 0.27 -2.11 1.83; Zn 38: 2.56 -0.15 1.24; O 155: -1.85 2.06 -1.27; O 128: 0.44 -0.55 2.99; Zn 50: -0.85 2.95 0.06; O 95: 0.45 1.11 -2.88; Ga 3: -0.68 0.86 3.17; O 106: 2.18 -2.12 1.44; O 125: -3.38 -0.39 -0.34; Zn 58: -2.88 0.52 -1.91; O 149: 0.11 -2.48 -2.60; O 122: 2.60 1.61 1.92; O 104: 0.96 3.43 -0.81; Ga 1: -1.70 -3.25 -0.49; O 93: -1.76 -0.46 -3.34; Ga 8: 2.96 -2.43 -0.27; Ga 6: 1.50 2.54 -2.45; O 74: -2.86 -1.33 2.31", "about_this_form": ["A wider search in r²SCAN has since found a lower form at this site and charge.", "The film doesn't go back once this defect is undone, so its changes include a lasting rearrangement."], "nuclei": [{"nucleus": "¹⁷O of atom 97", "is": "the most changed O within 4 Å", "neighbours_(and_how_many_O_each_metal_has)": "Ga at 1.89 Å (4 O), Ga at 1.90 Å (4 O), Ga at 1.99 Å (4 O), Zn at 2.48 Å (4 O)", "from_the_defect_Å": 2.62, "in_the_perfect_film": "Ga at 1.87 Å (4 O), Ga at 1.88 Å (4 O), Ga at 2.07 Å (5 O)", "moved_from_there_Å": 0.11, "in_the_perfect_film_in_r²SCAN": {"C_Q_MHz": 5.09, "η": 0.5}, "C_Q_MHz": {"r²SCAN": 3.12, "LAK": 3.01, "HSE06": 3.2}, "η": {"r²SCAN": 0.37, "LAK": 0.4, "HSE06": 0.35}}, {"nucleus": "⁶⁷Zn of atom 50", "is": "the most changed metal within 4 Å", "neighbours": "O at 1.89, 1.92, 2.06 and 2.48 Å; nearest metal Ga at 2.90 Å", "from_the_defect_Å": 3.07, "in_the_perfect_film": "O at 1.88, 1.91, 1.97 and 2.28 Å; nearest metal Ga at 2.87 Å", "moved_from_there_Å": 1.5, "in_the_perfect_film_in_r²SCAN": {"C_Q_MHz": 35.3, "η": 0.35}, "C_Q_MHz": {"r²SCAN": 34.4, "LAK": 35.1, "HSE06": 34.9}, "η": {"r²SCAN": 0.84, "LAK": 0.83, "HSE06": 0.89}}], "other_atoms_within_4_Å": {"columns": "the atom (and its neighbours), its distance from the defect in Å, C_Q in MHz in the perfect film in r²SCAN, the same here in r²SCAN, LAK and HSE06, and η here in r²SCAN", "rows": ["O 120 (Ga2Zn) 1.93 -4.47 -4.45 -4.31 -4.55 0.98", "Ga 0 (4 O, was 5 O) 2.23 -17.2 19.3 19.3 20.2 0.32", "O 73 (GaZn3) 2.65 -3.30 -2.98 -2.83 -3.12 0.62", "Zn 69 (4 O, was 5 O) 2.70 14.6 -16.8 -17.1 -17.4 0.44", "Zn 39 (4 O) 2.80 -19.8 -12.9 -13.1 -13.3 0.73", "Zn 38 (4 O, was 5 O) 2.85 -19.0 -27.0 -27.2 -28.3 0.76", "O 155 (GaZn2) 3.05 5.46 6.52 6.20 6.64 0.34", "O 128 (GaZn2, was GaZn3) 3.07 3.71 4.11 3.81 4.26 0.41", "O 95 (Ga2Zn, was Ga2Zn2) 3.12 4.09 6.09 5.80 6.22 0.54", "Ga 3 (4 O) 3.35 7.2 9.8 9.8 10.3 0.74", "O 106 (Ga2Zn2) 3.37 2.75 -1.81 -1.73 -1.89 0.85", "O 125 (GaZn2) 3.42 5.00 3.65 3.40 3.78 0.55", "Zn 58 (4 O) 3.49 -18.1 16.4 16.8 16.9 0.37", "O 149 (Ga2Zn) 3.59 5.69 5.30 4.96 5.48 0.63", "O 122 (GaZn2) 3.61 4.96 -4.83 -4.49 -5.02 0.94", "O 104 (Ga2Zn2, was Ga2Zn) 3.65 4.70 2.44 2.24 2.55 0.82", "Ga 1 (4 O) 3.70 19.1 -14.6 -14.5 -15.0 0.31", "O 93 (Ga2Zn2, was Ga2Zn) 3.81 -5.78 4.99 4.84 5.08 0.90", "Ga 8 (4 O) 3.83 14.8 18.6 18.7 19.6 0.14", "Ga 6 (4 O) 3.84 15.1 17.8 17.8 18.6 0.70", "O 74 (Ga3) 3.91 5.08 5.24 4.96 5.34 0.09"]}, "run_times": ["r²SCAN ground state, with core levels and field gradients, in VASP, 2 runs (161 to 162 atoms): 352 to 462 s each on 16 vCPUs (AMD EPYC, Intel Xeon).", "LAK ground state, with core levels and field gradients, in VASP (161 atoms): 577 s on 16 vCPUs (Intel Xeon).", "HSE06 ground state, with core levels and field gradients, in VASP (161 atoms): 2,758 s on 16 vCPUs (AMD EPYC)."]}